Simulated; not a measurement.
{"material": "monolayer HfS₂ on In(101)", "family": "contacts to monolayer semiconductors", "design": {"channel": "HfS2", "contact": "In", "face": null}, "system": "monolayer HfS₂ on In(101)", "channel": "HfS₂", "contact": "In", "contact_structure": "body-centred tetragonal", "contact_face": "(101)", "method": "One unstrained sheet on a slab of the contact, relaxed in r²SCAN+rVV10 by our DFT code, with 0.1 eV of Gaussian smearing, from a structure that the learned potential PET-MAD had chosen and relaxed. The free sheet's HSE06 band edges, with spin–orbit shifts from r²SCAN in VASP, are placed by the electrostatic potential at the sheet's innermost atoms. The values are the cells' weighted mean.", "check_against_measurements": {"summary": "Against published spectra of 18 monolayers on clean conductors (such as those of Bruix et al.), hole barriers were 0.20 eV off (root mean square, and 0.64 at worst), and the change from one channel to another 0.13 eV off, while three monolayer transistors' electron barriers (Xing et al. and Liu et al.) were 0.16 to 0.63 eV under the calculated ones. The change from one contact to another is much less sure: in those spectra it was 0.23 eV off, no better than predicting no change (0.20), and in devices, mostly of thicker flakes that were calculated as one sheet, it was 0.34 eV off against 0.42, a gain that rests on one laboratory's series, with only 5 of 14 large calculated changes measured at half their size or more. One more measured contact gave no result, as its relaxation didn't settle. A later comparison, with one spectrum each of MoSSe, WSSe, PtTe₂, phosphorene, arsenene and PbI₂ (such as that of Sakano et al.), was worse: their hole barriers were 0.38 eV off (0.73 for phosphorene), and a change of channel 0.41 eV, against 0.73 for predicting none. Beyond those, only the dichalcogenides of Mo and W, PtSe₂, InSe and GaSe were compared. The other properties, the metallic compounds and most of the other contacts weren't.", "properties": {"electron barrier": {"bar": "missed, with an error of 0.23 eV in a change of contact in spectra, against 0.20 for predicting no change, though it met the bar in devices and, over all the spectra, for a change of channel", "least_change_taken_as_resolved": "0.45 eV"}, "hole barrier": {"bar": "missed, with an error of 0.23 eV in a change of contact in spectra, against 0.20 for predicting no change, though it met the bar in devices and, over all the spectra, for a change of channel", "least_change_taken_as_resolved": "0.45 eV"}}, "failed": {"a barrier's change between two contacts, against spectra": "an error in a change of 0.23 eV, against a bar of 0.40 and 0.20 for predicting no change, though it beat that against devices"}}, "limits": "This is an ideal, clean and static contact to an undoped sheet, unlike a metal that is evaporated straight onto one. The free sheet's edges are moved rigidly, which leaves out the contact's screening of the gap and the mixing of their states. Barriers read from transistors can be far lower. Only pure Fe, Co and Ni have spin, and no charge density wave is looked for, though a contact's free top layer can relax into one. The sheet can shift one thin slab's work function by up to about 0.3 eV.", "caution": "Some of these results are doubtful; see the notes after them.", "definitions": "The electron barrier is the sheet's conduction edge less the Fermi level, and the hole barrier the Fermi level less its valence edge. The spacing is between the two facing planes of atoms. The work of separation parts the two without letting either relax.", "free_sheet": {"structure": "1T", "lattice_A": [3.633, 3.633], "ionisation_energy_eV": 6.946, "electron_affinity_eV": 4.893}, "values": {"electron_barrier_eV": 0.246, "hole_barrier_eV": 1.807, "work_function_of_slab_underside_eV": 3.914, "vacuum_level_change_on_adding_sheet_eV": 1.143, "rigid_work_of_separation_J_per_m2": 0.498, "spacing_between_outer_planes_A": 2.997}, "cells": [{"contact_thickness": "4 planes", "contact_strains": [0.0218, -0.0198], "area_A2": 114.32, "weight": 0.5, "values": {"electron_barrier_eV": 0.245, "hole_barrier_eV": 1.809, "work_function_of_slab_underside_eV": 3.878, "vacuum_level_change_on_adding_sheet_eV": 1.168, "rigid_work_of_separation_J_per_m2": 0.536, "spacing_between_outer_planes_A": 2.974}, "largest_force_eV_per_A": 0.02, "structure_from_learned_potential": {"cell_A": [[0.0, 6.293, 0.0], [-18.166, 0.0, 0.0], [0.0, 0.0, 28.084]], "symbols": ["Hf", "S", "S", "Hf", "S", "S", "Hf", "S", "S", "Hf", "S", "S", "Hf", "S", "S", "Hf", "S", "S", "Hf", "S", "S", "Hf", "S", "S", "Hf", "S", "S", "Hf", "S", "S", "In", "In", "In", "In", "In", "In", "In", "In", "In", "In", "In", "In", "In", "In", "In", "In", "In", "In", "In", "In", "In", "In", "In", "In", "In", "In", "In", "In", "In", "In", "In", "In", "In", "In", "In", "In", "In", "In", "In", "In", "In", "In", "In", "In", "In", "In", "In", "In"], "positions_A": [[-26.375, 4.451, 19.654], [-26.383, 6.543, 21.078], [-24.56, 5.496, 18.186], [-28.2, 7.595, 19.656], [-28.199, 9.693, 21.071], [-26.381, 8.635, 18.189], [-22.749, 4.432, 19.654], [-22.739, 6.535, 21.073], [-20.926, 5.466, 18.184], [-24.556, 7.587, 19.66], [-24.567, 9.686, 21.081], [-22.754, 8.635, 18.181], [-19.116, 4.433, 19.669], [-19.124, 6.537, 21.079], [-17.309, 5.49, 18.193], [-20.933, 7.583, 19.635], [-20.934, 9.669, 21.077], [-19.1, 8.634, 18.188], [-15.477, 4.433, 19.645], [-15.472, 6.527, 21.075], [-13.67, 5.481, 18.172], [-17.294, 7.583, 19.671], [-17.29, 9.684, 21.084], [-15.49, 8.62, 18.182], [-11.853, 4.444, 19.644], [-11.851, 6.539, 21.069], [-10.024, 5.496, 18.181], [-13.668, 7.58, 19.636], [-13.663, 9.678, 21.065], [-11.846, 8.643, 18.176], [-12.224, 0.004, 14.986], [-15.3, 1.728, 15.144], [-6.195, -0.104, 15.13], [-8.727, 2.225, 15.248], [-11.897, 3.044, 15.195], [-14.866, 4.777, 15.132], [0.353, -0.608, 15.24], [-3.16, 1.528, 14.98], [-5.782, 3.137, 15.128], [-9.283, 5.35, 15.24], [-18.399, 2.553, 15.235], [-2.819, 4.781, 15.208], [-10.334, 0.0, 12.351], [-13.362, 1.573, 12.351], [-4.278, 0.0, 12.351], [-7.306, 1.573, 12.351], [-10.334, 3.146, 12.351], [-13.362, 4.72, 12.351], [-16.389, 0.0, 12.351], [-1.251, 1.573, 12.351], [-4.278, 3.146, 12.351], [-7.306, 4.72, 12.351], [-16.389, 3.146, 12.351], [-1.251, 4.72, 12.351], [-8.557, 0.0, 9.707], [-11.585, 1.573, 9.707], [-2.502, 0.0, 9.707], [-5.529, 1.573, 9.707], [-8.557, 3.146, 9.707], [-11.585, 4.72, 9.707], [-14.612, 0.0, 9.707], [-17.64, 1.573, 9.707], [-2.502, 3.146, 9.707], [-5.529, 4.72, 9.707], [-14.612, 3.146, 9.707], [-17.64, 4.72, 9.707], [-6.78, 0.0, 7.0], [-9.808, 1.573, 7.0], [-0.725, 0.0, 7.0], [-3.752, 1.573, 7.0], [-6.78, 3.146, 7.0], [-9.808, 4.72, 7.0], [-12.836, 0.0, 7.0], [-15.863, 1.573, 7.0], [-0.725, 3.146, 7.0], [-3.752, 4.72, 7.0], [-12.836, 3.146, 7.0], [-15.863, 4.72, 7.0]]}, "structure_after_dft": {"cell_A": [[0.0, 6.293, 0.0], [-18.166, 0.0, 0.0], [0.0, 0.0, 28.084]], "symbols": ["Hf", "S", "S", "Hf", "S", "S", "Hf", "S", "S", "Hf", "S", "S", "Hf", "S", "S", "Hf", "S", "S", "Hf", "S", "S", "Hf", "S", "S", "Hf", "S", "S", "Hf", "S", "S", "In", "In", "In", "In", "In", "In", "In", "In", "In", "In", "In", "In", "In", "In", "In", "In", "In", "In", "In", "In", "In", "In", "In", "In", "In", "In", "In", "In", "In", "In", "In", "In", "In", "In", "In", "In", "In", "In", "In", "In", "In", "In", "In", "In", "In", "In", "In", "In"], "positions_A": [[-26.388, 4.451, 19.629], [-26.393, 6.549, 21.042], [-24.581, 5.497, 18.136], [-28.21, 7.604, 19.622], [-28.21, 9.694, 21.045], [-26.398, 8.646, 18.139], [-22.757, 4.444, 19.608], [-22.759, 6.541, 21.034], [-20.937, 5.482, 18.133], [-24.575, 7.595, 19.614], [-24.57, 9.689, 21.038], [-22.761, 8.637, 18.128], [-19.128, 4.449, 19.633], [-19.134, 6.548, 21.043], [-17.33, 5.502, 18.135], [-20.952, 7.59, 19.606], [-20.949, 9.682, 21.038], [-19.116, 8.643, 18.145], [-15.49, 4.447, 19.581], [-15.487, 6.529, 21.033], [-13.663, 5.499, 18.125], [-17.305, 7.59, 19.636], [-17.297, 9.696, 21.034], [-15.498, 8.62, 18.13], [-11.868, 4.447, 19.623], [-11.86, 6.545, 21.039], [-10.038, 5.494, 18.146], [-13.674, 7.592, 19.614], [-13.688, 9.693, 21.031], [-11.861, 8.647, 18.136], [-12.587, 0.035, 15.101], [-15.546, 1.526, 15.196], [-6.473, 0.04, 15.2], [-9.126, 2.172, 15.209], [-12.27, 3.129, 15.151], [-15.297, 4.599, 15.026], [-0.054, -0.575, 15.207], [-3.506, 1.533, 15.104], [-6.195, 3.265, 15.028], [-9.586, 5.322, 15.287], [-18.653, 2.562, 15.278], [-3.196, 4.734, 15.151], [-10.334, 0.0, 12.363], [-13.362, 1.573, 12.363], [-4.278, 0.0, 12.363], [-7.306, 1.573, 12.363], [-10.334, 3.146, 12.363], [-13.362, 4.72, 12.363], [-16.389, 0.0, 12.363], [-1.251, 1.573, 12.363], [-4.278, 3.146, 12.363], [-7.306, 4.72, 12.363], [-16.389, 3.146, 12.363], [-1.251, 4.72, 12.363], [-8.557, 0.0, 9.733], [-11.585, 1.573, 9.733], [-2.502, 0.0, 9.733], [-5.529, 1.573, 9.733], [-8.557, 3.146, 9.733], [-11.585, 4.72, 9.733], [-14.612, 0.0, 9.733], [-17.64, 1.573, 9.733], [-2.502, 3.146, 9.733], [-5.529, 4.72, 9.733], [-14.612, 3.146, 9.733], [-17.64, 4.72, 9.733], [-6.78, 0.0, 7.06], [-9.808, 1.573, 7.06], [-0.725, 0.0, 7.06], [-3.752, 1.573, 7.06], [-6.78, 3.146, 7.06], [-9.808, 4.72, 7.06], [-12.836, 0.0, 7.06], [-15.863, 1.573, 7.06], [-0.725, 3.146, 7.06], [-3.752, 4.72, 7.06], [-12.836, 3.146, 7.06], [-15.863, 4.72, 7.06]]}}, {"contact_thickness": "5 planes", "contact_strains": [0.0218, -0.0198], "area_A2": 114.32, "weight": 0.5, "values": {"electron_barrier_eV": 0.247, "hole_barrier_eV": 1.806, "work_function_of_slab_underside_eV": 3.95, "vacuum_level_change_on_adding_sheet_eV": 1.119, "rigid_work_of_separation_J_per_m2": 0.46, "spacing_between_outer_planes_A": 3.02}, "largest_force_eV_per_A": 0.037, "structure_from_learned_potential": {"cell_A": [[0.0, 6.293, 0.0], [-18.166, 0.0, 0.0], [0.0, 0.0, 30.795]], "symbols": ["Hf", "S", "S", "Hf", "S", "S", "Hf", "S", "S", "Hf", "S", "S", "Hf", "S", "S", "Hf", "S", "S", "Hf", "S", "S", "Hf", "S", "S", "Hf", "S", "S", "Hf", "S", "S", "In", "In", "In", "In", "In", "In", "In", "In", "In", "In", "In", "In", "In", "In", "In", "In", "In", "In", "In", "In", "In", "In", "In", "In", "In", "In", "In", "In", "In", "In", "In", "In", "In", "In", "In", "In", "In", "In", "In", "In", "In", "In", "In", "In", "In", "In", "In", "In", "In", "In", "In", "In", "In", "In", "In", "In", "In", "In", "In", "In"], "positions_A": [[-31.497, 2.839, 22.357], [-31.5, 4.94, 23.777], [-29.676, 3.884, 20.897], [-33.311, 5.992, 22.35], [-33.317, 8.086, 23.776], [-31.489, 7.037, 20.886], [-27.86, 2.844, 22.377], [-27.869, 4.944, 23.795], [-26.059, 3.898, 20.898], [-29.68, 5.993, 22.361], [-29.686, 8.085, 23.788], [-27.856, 7.045, 20.903], [-24.228, 2.846, 22.348], [-24.229, 4.931, 23.788], [-22.406, 3.895, 20.894], [-26.048, 5.987, 22.375], [-26.037, 8.091, 23.788], [-24.232, 7.022, 20.894], [-20.6, 2.846, 22.371], [-20.592, 4.944, 23.79], [-18.785, 3.886, 20.89], [-22.414, 5.984, 22.368], [-22.42, 8.088, 23.783], [-20.604, 7.044, 20.898], [-16.964, 2.841, 22.347], [-16.96, 4.938, 23.772], [-15.143, 3.896, 20.882], [-18.778, 5.99, 22.358], [-18.774, 8.085, 23.78], [-16.97, 7.032, 20.883], [-12.248, 0.354, 17.863], [-15.113, 1.499, 17.712], [-6.021, 0.176, 17.928], [-9.204, 1.248, 17.878], [-11.881, 3.539, 17.927], [-15.09, 4.56, 17.89], [0.226, 0.344, 17.896], [-2.811, 1.262, 17.921], [-6.018, 3.241, 17.712], [-8.85, 4.439, 17.89], [-18.292, 3.533, 17.903], [-3.168, 4.451, 17.821], [-10.334, 0.0, 15.066], [-13.362, 1.573, 15.066], [-4.278, 0.0, 15.066], [-7.306, 1.573, 15.066], [-10.334, 3.146, 15.066], [-13.362, 4.72, 15.066], [-16.389, 0.0, 15.066], [-1.251, 1.573, 15.066], [-4.278, 3.146, 15.066], [-7.306, 4.72, 15.066], [-16.389, 3.146, 15.066], [-1.251, 4.72, 15.066], [-8.557, 0.0, 12.384], [-11.585, 1.573, 12.384], [-2.502, 0.0, 12.384], [-5.529, 1.573, 12.384], [-8.557, 3.146, 12.384], [-11.585, 4.72, 12.384], [-14.612, 0.0, 12.384], [-17.64, 1.573, 12.384], [-2.502, 3.146, 12.384], [-5.529, 4.72, 12.384], [-14.612, 3.146, 12.384], [-17.64, 4.72, 12.384], [-6.78, 0.0, 9.72], [-9.808, 1.573, 9.72], [-0.725, 0.0, 9.72], [-3.752, 1.573, 9.72], [-6.78, 3.146, 9.72], [-9.808, 4.72, 9.72], [-12.836, 0.0, 9.72], [-15.863, 1.573, 9.72], [-0.725, 3.146, 9.72], [-3.752, 4.72, 9.72], [-12.836, 3.146, 9.72], [-15.863, 4.72, 9.72], [-5.003, 0.0, 7.0], [-8.031, 1.573, 7.0], [-17.114, 0.0, 7.0], [-1.976, 1.573, 7.0], [-5.003, 3.146, 7.0], [-8.031, 4.72, 7.0], [-11.059, 0.0, 7.0], [-14.086, 1.573, 7.0], [-17.114, 3.146, 7.0], [-1.976, 4.72, 7.0], [-11.059, 3.146, 7.0], [-14.086, 4.72, 7.0]]}, "structure_after_dft": {"cell_A": [[0.0, 6.293, 0.0], [-18.166, 0.0, 0.0], [0.0, 0.0, 30.795]], "symbols": ["Hf", "S", "S", "Hf", "S", "S", "Hf", "S", "S", "Hf", "S", "S", "Hf", "S", "S", "Hf", "S", "S", "Hf", "S", "S", "Hf", "S", "S", "Hf", "S", "S", "Hf", "S", "S", "In", "In", "In", "In", "In", "In", "In", "In", "In", "In", "In", "In", "In", "In", "In", "In", "In", "In", "In", "In", "In", "In", "In", "In", "In", "In", "In", "In", "In", "In", "In", "In", "In", "In", "In", "In", "In", "In", "In", "In", "In", "In", "In", "In", "In", "In", "In", "In", "In", "In", "In", "In", "In", "In", "In", "In", "In", "In", "In", "In"], "positions_A": [[-31.496, 2.84, 22.35], [-31.489, 4.942, 23.771], [-29.678, 3.885, 20.871], [-33.31, 5.993, 22.354], [-33.31, 8.09, 23.78], [-31.496, 7.039, 20.87], [-27.859, 2.846, 22.358], [-27.867, 4.947, 23.776], [-26.06, 3.901, 20.868], [-29.68, 5.996, 22.34], [-29.68, 8.086, 23.775], [-27.854, 7.047, 20.87], [-24.226, 2.848, 22.323], [-24.229, 4.932, 23.772], [-22.398, 3.9, 20.868], [-26.046, 5.99, 22.358], [-26.036, 8.095, 23.768], [-24.228, 7.021, 20.869], [-20.599, 2.847, 22.359], [-20.592, 4.946, 23.778], [-18.776, 3.887, 20.873], [-22.413, 5.989, 22.357], [-22.422, 8.094, 23.77], [-20.6, 7.046, 20.875], [-16.961, 2.844, 22.354], [-16.964, 4.944, 23.776], [-15.146, 3.897, 20.875], [-18.775, 5.992, 22.348], [-18.777, 8.087, 23.776], [-16.962, 7.039, 20.874], [-12.211, 0.249, 17.811], [-15.118, 1.65, 17.724], [-6.02, -0.015, 17.889], [-9.12, 1.357, 17.869], [-11.935, 3.413, 17.919], [-15.092, 4.739, 17.901], [0.198, 0.235, 17.88], [-2.867, 1.382, 17.919], [-6.02, 3.073, 17.738], [-8.877, 4.53, 17.88], [-18.216, 3.416, 17.897], [-3.124, 4.54, 17.788], [-10.334, 0.0, 15.083], [-13.362, 1.573, 15.083], [-4.278, 0.0, 15.083], [-7.306, 1.573, 15.083], [-10.334, 3.146, 15.083], [-13.362, 4.72, 15.083], [-16.389, 0.0, 15.083], [-1.251, 1.573, 15.083], [-4.278, 3.146, 15.083], [-7.306, 4.72, 15.083], [-16.389, 3.146, 15.083], [-1.251, 4.72, 15.083], [-8.557, 0.0, 12.395], [-11.585, 1.573, 12.395], [-2.502, 0.0, 12.395], [-5.529, 1.573, 12.395], [-8.557, 3.146, 12.395], [-11.585, 4.72, 12.395], [-14.612, 0.0, 12.395], [-17.64, 1.573, 12.395], [-2.502, 3.146, 12.395], [-5.529, 4.72, 12.395], [-14.612, 3.146, 12.395], [-17.64, 4.72, 12.395], [-6.78, 0.0, 9.721], [-9.808, 1.573, 9.721], [-0.725, 0.0, 9.721], [-3.752, 1.573, 9.721], [-6.78, 3.146, 9.721], [-9.808, 4.72, 9.721], [-12.836, 0.0, 9.721], [-15.863, 1.573, 9.721], [-0.725, 3.146, 9.721], [-3.752, 4.72, 9.721], [-12.836, 3.146, 9.721], [-15.863, 4.72, 9.721], [-5.003, 0.0, 7.02], [-8.031, 1.573, 7.02], [-17.114, 0.0, 7.02], [-1.976, 1.573, 7.02], [-5.003, 3.146, 7.02], [-8.031, 4.72, 7.02], [-11.059, 0.0, 7.02], [-14.086, 1.573, 7.02], [-17.114, 3.146, 7.02], [-1.976, 4.72, 7.02], [-11.059, 3.146, 7.02], [-14.086, 4.72, 7.02]]}}], "notes_on_the_results": {"known_limit": "For monolayer HfS₂ on In(101), the barriers depend on where in the sheet its HSE06 edges are lined up. If r²SCAN+rVV10's potential is read at the face that is away from the contact, in place of the innermost atoms, the electron barrier is about 0.11 eV lower, and the hole barrier as much higher, which is 5% of the sheet's gap. Which reading is the better is untested here, so that is an uncertainty, and not a correction. Both come from the same runs of our DFT code, and differ because the contact doesn't shift the potential evenly through the sheet.", "notes": ["in the first cell, the contact's top atoms have rearranged, by up to 0.65 Å over the learned potential's relaxation and DFT's, while the slab's underside was held flat, so the barriers and the step in the vacuum level include any change that this makes in the contact", "in the slab's own method the sheet's conduction edge lies at +0.06 eV from the Fermi level, so with 0.1 eV of smearing electrons enter that band and hold the Fermi level there; the electron barrier uses HSE06's edge with its spin–orbit shift, which lies at +0.19 eV from that one"]}, "run_times": ["starting structure from the learned potential PET-MAD, 2 runs (78 to 90 atoms): 47 to 72 s each on 16 vCPUs (AMD EPYC).", "r²SCAN+rVV10 relaxation in our DFT code, 2 runs (78 to 90 atoms): 724 to 827 s each on 16 vCPUs (AMD EPYC).", "r²SCAN+rVV10 single point in our DFT code, 2 runs (78 to 90 atoms): 136 to 269 s each on 60 vCPUs (AMD EPYC).", "r²SCAN+rVV10 single points on the whole and its two parts in our DFT code, 2 runs (78 to 90 atoms): 353 to 471 s each on 16 vCPUs (AMD EPYC)."]}